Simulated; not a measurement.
{"formula": "NaTaSeS", "space_group": "P6_3mc", "property": "refractive index and optical absorption", "method": {"name": "r²SCAN by independent particles, moved to HSE06's gap, without excitons, local fields, phonons or spin–orbit coupling", "program": "dft", "known_error": "In our tests on 54 crystals with direct gaps over 1.2 eV, it missed the refractive index measured below the gap by 3% on average, while Abbe numbers were about a quarter too high, and absorption near the edge was often only half the measured."}, "notes": ["Coordinates of k are in the reciprocal axes of the conventional cell."], "values": {"refractive_index_at_long_wavelengths": 3.21, "electronic_permittivity": 10.3, "refractive_index_at_589_nm": 4.32, "refractive_index_at_589_nm_by_polarisation": {"across c": 4.82, "along c": 3.2}, "birefringence_at_long_wavelengths": 0.73, "birefringence_at_589_nm": 1.615, "abbe_number": null, "onset_of_direct_absorption_at_1_per_μm_eV": 1.82, "onset_above_band_gap_eV": 0.86, "onset_of_direct_absorption_at_10_per_μm_eV": 1.89, "direct_absorption_at_589_nm_per_μm": 23, "efficiency_of_an_ideal_solar_cell_0.5_μm_thick_by_direct_absorption_percent": 11.2}, "structure": {"cell": {"a": 3.462, "c": 14.554}, "sites": [["Na", "2a", 0, 0, 0], ["Ta", "2a", 0, 0, 0.2389], ["Se", "2b", "1/3", "2/3", 0.3538], ["S", "2b", "1/3", "2/3", 0.1342]], "relaxed_in": "r²SCAN", "starting_structure": "a calculated one from the Open Quantum Materials Database"}, "ground_state": {"method": "r²SCAN", "program": "dft", "energy_above_hull_meV_per_atom": 8, "magnetic_order": "none"}, "notes_on_the_results": {"notes": ["Every transition is moved up by 0.31 eV, which makes the least direct gap 1.82 eV, as in HSE06. The band gap in HSE06 is 0.96 eV, and without phonons nothing is absorbed between the two.", "The transition across r²SCAN's least direct gap, at a point near k = (0.11, 0.09, 0), is weak: its Kane energy 2|p|²/m is 0.26 eV, as a mean over polarisations (0.38 across c and 0.00 along c). The first transition at that point whose mean Kane energy is 1 eV or more lies 0.96 eV higher. But absorption is strong just above that gap, so the transition across the least direct gap doesn't describe the edge.", "Some polarisation reaches 1 per μm at 1.82 eV, and at 2.08 eV all of them do, a spread of 0.26 eV. By axis, it is first reached at 1.82 eV across c and 2.08 eV along c.", "Up to 9 eV, the mean ε₂, smoothed by 0.1 eV, has peaks of 13 at 2.5 eV, 9.4 at 5.2 eV, 10 at 6.2 eV and 10 at 6.8 eV.", "Light of 589 nm lies above the direct gap, so the index there is the real part of a complex one, which we haven't tested and which can change fast with the wavelength. The mean index doesn't rise from 656 nm to 486, where it is 4.57 and 3.38, so it has no Abbe number.", "Sunlight (AM1.5G) offers 50.6 mA/cm² above the band gap of 0.96 eV, of which a film 500 nm thick on a mirror, with no reflection at its front, absorbs 19.0 by direct transitions. With only the radiative loss of a perfect absorber with that gap, a film's efficiency would be 11.2%. With so indirect a gap a real film also absorbs with a phonon's help, as silicon does, and could be far more efficient.", "The onsets share the error of HSE06's gap. In our tests on 27 semiconductors to which it gave under 1 eV, HSE06 missed the measured gap by 0.2 eV on average.", "The remaining notes are on the crystal's structure and ground state.", "At its size, the gap in r²SCAN is typically 20 to 40% too narrow, by our tests, and can be under half the real one."]}, "run_times": {"this_property": ["HSE06 single point with band energies (8 atoms, 128 k-points, bands at 5 k-points): 44 s on 16 vCPUs (Intel Xeon).", "HSE06 single point (8 atoms, 128 k-points): 21 s on 16 vCPUs (Intel Xeon).", "r²SCAN single point with independent-particle optics (8 atoms, 300 k-points, 85 bands, k·p interpolation between the k-points): 41 s on 4 vCPUs (Intel Xeon).", "r²SCAN single point with independent-particle optics (8 atoms, 300 k-points, 1 k-point for the optics, 24 empty bands): 16 s on 4 vCPUs (Intel Xeon).", "Together these used 21 vCPU-minutes."]}}